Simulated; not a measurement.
{"material": "amorphous Hf₉₁Zr₉ oxynitride with 47% N", "family": "amorphous high-κ oxides", "design": {"base": "Hf", "second": "Zr", "second_percent": 9, "third": null, "third_percent": 0, "fourth": null, "fourth_percent": 0, "nitrogen": 47}, "nominal_atomic_percent": {"Hf": 34.74, "N": 29.06, "O": 32.77, "Zr": 3.44}, "method": "The learned potential PET-MAD-S 1.6 cooled 6 melts of about 99 atoms (starting temperature 4300 to 4500 K) at 94 to 290 K/ps, with its pressure corrected to DFT's, to 45% of their starting temperature, and then to 300 K in a few ps. r²SCAN+rVV10 then relaxed each glass's atoms and volume at 0 K. Springs kept the hot anions from pairing. So fast a quench leaves more disorder than a real glass has, and the composition may really crystallise or unmix. VASP then calculated the cells in r²SCAN+rVV10 at one k-point, without spin. A cell counts as relaxed if no force is over 0.15 eV/Å. A learned potential proposes how the ions follow a strain or a field, and directions in which it slides are pinned. That can leave one cell's modulus a fifth too high. The moduli are Voigt's averages, an upper bound. Neighbours are counted within 1.32 times the cation's usual distance to its three nearest anions, and their means are over the cations. The mean bond length averages each kind of bond's median. The formation energy is from the elements' crystals and molecules, whose runs had their own cutoff and k-meshes, with no correction. The electrons' responses are plain r²SCAN's. The spectrum is of independent electrons on a finer mesh, with the empty bands raised by HSE06's shift. Tauc's line is fitted where α is 30,000 to 200,000 per cm, and no gap is given where it ends well below the cells' lowest transitions. The index is at 633 nm, from ε∞ in a finite field, with that spectrum's dispersion.", "check_against_measurements": {"summary": "Against measurements on dense films and bulk glasses of oxides and oxynitrides, this method's mean error, and its root-mean-square error in a change, were: density 1% low and 5% (45 cases); Young's modulus 18% low and 21% (29 cases); index 1% high and 3% (34 cases); dielectric constant κ 3% low and 37% (76 cases); Tauc gap 13% low and 23% (31 cases, and 1 with no value). Over amorphous materials of all sorts, they were 1% high and 2% for 50 bond lengths, and 1% high and 13% for 53 coordination numbers. No formation energy or thermal conductivity was compared.", "properties": {"density": {"bar": "met", "least_change_taken_as_resolved": "12%"}, "Young's modulus": {"bar": "missed, with an error in a change of 21% (23% among films), against a bar of 11% and 64% for predicting no change", "least_change_taken_as_resolved": "26%"}, "refractive index": {"bar": "missed, with an error in a change of 4.1% among films, against a bar of 3.5% and 19% for predicting no change", "least_change_taken_as_resolved": "7%"}, "dielectric constant κ": {"bar": "missed, with an error in a change of 37% (45% among films), against a bar of 15% and 90% for predicting no change", "least_change_taken_as_resolved": "57%"}, "Tauc gap": {"bar": "missed, with an error in a change of 23%, against a bar of 9% and 39% for predicting no change", "least_change_taken_as_resolved": "26%"}, "mean bond length": {"bar": "missed, with an error in a change of 2.7% among films, against a bar of 2% and 22% for predicting no change", "least_change_taken_as_resolved": "4%"}, "mean coordination number": {"bar": "missed, with an error in a change of 13% (15% among films), against a bar of 10% and 69% for predicting no change", "least_change_taken_as_resolved": "17%"}}}, "density_g_per_cm3": {"mean": 9.596, "standard_error": 0.049, "cells": 6}, "youngs_modulus_gpa": {"mean": 164.365, "standard_error": 11.026, "cells": 4}, "refractive_index": {"mean": 2.46, "standard_error": 0.009, "cells": 4}, "static_dielectric_constant": {"mean": 24.098, "standard_error": 0.176, "cells": 4}, "tauc_gap_ev": {"mean": 3.377, "standard_error": 0.132, "cells": 4}, "mean_coordination": {"mean": 5.92, "standard_error": 0.063, "cells": 6}, "mean_bond_length_angstrom": {"mean": 2.138, "standard_error": 0.004, "cells": 6}, "formation_energy_ev_per_atom": {"mean": -2.747, "standard_error": 0.006, "cells": 6}, "reuss_lower_bound_on_youngs_modulus_gpa": 148.139, "neighbours": {"Hf": {"N": {"number": 3.049, "median_distance_angstrom": 2.143}, "O": {"number": 2.859, "median_distance_angstrom": 2.125}}, "N": {"Hf": {"number": 3.651, "median_distance_angstrom": 2.143}, "Zr": {"number": 0.337, "median_distance_angstrom": 2.194}}, "O": {"Hf": {"number": 3.036, "median_distance_angstrom": 2.125}, "Zr": {"number": 0.325, "median_distance_angstrom": 2.156}}, "Zr": {"N": {"number": 2.9, "median_distance_angstrom": 2.194}, "O": {"number": 3.15, "median_distance_angstrom": 2.156}}}, "spectrum": {"note": "Near and below the gap it includes the defect states that so fast a quench leaves.", "photon_energy_ev": [2.4, 2.9, 3.4, 3.9, 4.4, 4.9, 5.4, 5.9, 6.4], "epsilon_2": [0.0, 0.002, 0.043, 0.615, 2.003, 3.471, 4.669, 5.719, 6.179]}, "notes_on_the_results": {"remarks": ["1 of the 6 melts showed Bragg peaks at first, and ended amorphous only when cooled again, faster.", "Cell 1 gave no elastic constants. They came out unstable, which this method's noise can cause.", "Cell 5 gave no elastic constants. They came out unstable, which this method's noise can cause.", "HSE06's highest filled and lowest empty levels at Γ, which may be a defect's, lie 2.96, 3.78, 3.45, 3.76 eV apart in the cells. It puts the six levels on each side of the gap 0.80 eV further apart, on average, than r²SCAN does.", "Tauc's line is fitted to the cells' mean r²SCAN spectrum of independent electrons, raised by that much, where α is 30,000 to 200,000 cm⁻¹. α first reaches 10,000 cm⁻¹ at 3.65 eV and 100,000 cm⁻¹ at 4.20 eV.", "The cells' own indices are 2.448, 2.479, 2.471, 2.441, and those cells' mean density is 9.592 g/cm³."]}, "run_times": ["melt and quench on the learned potential PET-MAD-S 1.6 (with VASP's single points, to correct its pressure), 6 runs (97 to 102 atoms): 5,215 to 10,758 s each on 4 vCPUs (AMD EPYC).", "r²SCAN+rVV10 relaxation in VASP, 6 runs (97 to 102 atoms): 355 to 1,666 s each on 16 vCPUs (AMD EPYC, Intel Xeon).", "r²SCAN response to a field in VASP, 4 runs (97 to 102 atoms): 1,143 to 2,655 s each on 16 vCPUs (AMD EPYC, Intel Xeon).", "r²SCAN+rVV10 force constants in VASP, 4 runs (97 to 102 atoms): 353 to 906 s each on 16 vCPUs (AMD EPYC, Intel Xeon).", "r²SCAN+rVV10 elastic constants in VASP, with no result, 2 runs: 1,196 to 1,283 s each on 16 vCPUs (AMD EPYC).", "HSE06 levels in VASP, 4 runs (97 to 102 atoms): 167 to 248 s each on 16 vCPUs (AMD EPYC, Intel Xeon).", "r²SCAN optical spectrum in VASP, 4 runs (97 to 102 atoms): 358 to 947 s each on 16 vCPUs (AMD EPYC, Intel Xeon).", "r²SCAN+rVV10 elastic constants in VASP, 4 runs (97 to 102 atoms): 510 to 1,602 s each on 16 vCPUs (AMD EPYC, Intel Xeon)."]}